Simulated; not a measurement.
{"formula": "Mn0.233Sc0.767Ni", "space_group": "Pm-3m", "property": "random alloy", "of": {"alloy": "Mn1-xScxNi", "x": 0.767}, "method": {"name": "r²SCAN on a special quasirandom cell of 60 atoms, at 0 K and without the entropy of mixing", "program": "The DFT code, and icet 4.0 for the arrangement", "known_error": "We have no test on such alloys, and in our tests on eight alloys of two metals, the mixing energy missed the measured or fitted one by 17 meV per atom on average, and by 48 in Cu–Au."}, "notes": ["The cell's spins were started in the ferromagnetic order that was found for MnNi. No other start was tried, so a lower state may exist, and a real alloy's spins may be disordered. The mixing energy is taken from each end member's own lowest state, which for ScNi has no moments.", "In our tests on metals, r²SCAN made strong magnets' moments 14% too large on average, and gave moments to many that have no magnetic order, which can also shift a mixing energy.", "The distances are means over each shared site's 8 nearest atoms."], "structure": {"cell": {"a": 3.094}, "sites": [[{"Mn": 0.233, "Sc": 0.767}, "1a", 0, 0, 0], ["Ni", "1b", 0.5, 0.5, 0.5]], "relaxed_in": "r²SCAN", "starting_structure": "one between the relaxed MnNi and ScNi, both begun in the structure of MnNi, which is a calculated one from the Materials Project"}, "values": {"mixing_energy_meV_per_atom": 31.2, "interaction_parameter_eV_per_shared_site": 0.349, "formation_energy_eV_per_atom": -0.394, "net_spin_moment_μB_per_atom": 0.56, "mean_sizes_of_spin_moments_in_atomic_spheres_μB": {"Mn": 3.86, "Ni": 0.3}, "density_g_per_cm3": 5.94, "volume_Å3_per_atom": 14.81, "volume_above_vegards_law_percent": 0.1, "mean_nearest_neighbour_distances_Å": {"Mn–Ni": 2.63, "Sc–Ni": 2.7}}, "ground_state": {"method": "r²SCAN", "program": "dft", "energy_above_hull_meV_per_atom": 49}, "notes_on_the_results": {"notes": ["Among measured and predicted phases the hull is of Sc2MnNi3 (P6_3/mmc) and ScNi (Pm-3m), and lies 18 meV per atom below the end members in this structure, from which the mixing energy is taken.", "The mixing energy takes the end members on the cell's own k-points, and would be 31.0 meV per atom with them on their usual meshes. In our tests on small cells of metals, the k-points left errors of up to 4 meV per atom in the mixing energy.", "The structure is the supercell's average, in MnNi's symmetry, and the atoms lie up to 0.16 Å from its sites. A learned potential took the relaxation's first steps, and DFT finished it.", "The formation energy is relative to antiferromagnetic δ-Mn (lower in r²SCAN than its usual form), hcp Sc (ferromagnetic in r²SCAN, unlike the real metal; the moments lower that metal by about 40 meV per Sc atom) and ferromagnetic fcc Ni."]}, "run_times": {"this_property": ["r²SCAN single point, 7 runs (spin-polarised): from 2 s (2 atoms, 500 k-points) to 26 s (8 atoms, 864 k-points, light settings) on 4 vCPUs, summing to 78 s.", "r²SCAN relaxation, 7 runs (spin-polarised): from 8 s (4 atoms, 768 k-points, 2 steps) to 39 s (4 atoms, 4,212 k-points, 5 steps) on 4 vCPUs, summing to 2.3 min.", "r²SCAN single point (2 atoms, 3,456 k-points, spin-polarised, light settings): 7 s on 4 vCPUs (Intel Xeon 6975P-C).", "r²SCAN single point with band energies, 3 runs (2 atoms, 8,788 k-points, spin-polarised): from 8 s (bands at 4 k-points) to 33 s (bands at 288 k-points) on 4 vCPUs, summing to 54 s.", "The learned potential PET-OMat, first guess at the structure, which DFT may not use (2 atoms): 8 s on 4 vCPUs (Intel Xeon).", "r²SCAN single point, 11 runs: from 5 s (2 atoms, 2,662 k-points, light settings) to 50 s (2 atoms, 3,600 k-points) on 4 vCPUs (Intel Xeon), summing to 2.2 min.", "r²SCAN single point, 2 runs (spin-polarised): 16 s (2 atoms, 3,600 k-points) and 12 min (60 atoms, 120 k-points) on 16 vCPUs (AMD EPYC).", "r²SCAN relaxation, 3 runs (2 atoms): from 10 s to 15 s (both of those: 2,916 k-points, spin-polarised, 4 steps) on 4 vCPUs, summing to 37 s.", "r²SCAN relaxation (60 atoms, 48 k-points, spin-polarised, 4 steps): 5.9 min on 16 vCPUs (AMD EPYC).", "r²SCAN single point with band energies (2 atoms, 1,372 k-points, bands at 231 k-points): 6 s on 4 vCPUs (Intel Xeon).", "The learned potential PET-OMat, relaxations of the shaken end members, with the choice of their supercell (60 atoms): 16 s on 4 vCPUs (Intel Xeon).", "icet and the learned potential PET-OMat, search for a special quasirandom structure, and its relaxation to start DFT from (60 atoms): 22 s on 4 vCPUs (Intel Xeon).", "Together these used 5.3 vCPU-hours.", "Its runs, timed or not, include those on its pure end members."]}}